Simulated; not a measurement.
{"formula": "Ca2MnTcN4", "space_group": "Pmmn", "property": "Bader charges", "method": {"name": "r²SCAN, with Bader's analysis of the density", "program": "our DFT code", "known_error": "In our tests on over 100 crystals, our DFT code's and VASP's mean charges of an element differed by 0.01 e in the median, and by about 0.3 e at most, in perchlorates, where our DFT code's match a calculation with all the electrons."}, "notes": ["Sites are numbered by element in the order of the structure's list, and are given only where an element's atoms differ by 0.05 e or more.", "A Bader charge is not an oxidation state: in a salt it's usually smaller, and in an alloy it also counts how the atoms share the space.", "Our own script averages the atoms' charges, and gives any maximum of the density on a bond between two like atoms of a non-metal or metalloid to those atoms.", "The remaining notes are on the crystal's structure and ground state.", "r²SCAN can choose the wrong magnetic order, or give one to a crystal that really has none."], "caution": "The crystal's structure or ground state is in some doubt; see the notes after the results.", "structure": {"origin_choice": 2, "cell": {"a": 5.629, "b": 6.861, "c": 5.809}, "sites": [["Ca", "4e", 0.25, 0.4977, 0.2195], ["Mn", "2a", 0.25, 0.25, 0.7709], ["Tc", "2b", 0.25, 0.75, 0.7764], ["N", "4e", 0.25, -0.0175, 0.6274], ["N", "4f", -0.0047, 0.25, 1.0022]], "relaxed_in": "r²SCAN", "starting_structure": "a calculated one from the Alexandria database"}, "values": {"mean_charges_e": {"Ca": 1.49, "Mn": 1.28, "Tc": 1.69, "N": -1.48}, "charges_of_unlike_sites_e": {"N1": -1.42, "N2": -1.55}, "mean_basin_volumes_Å3": {"Ca": 12.6, "Mn": 12.2, "Tc": 13.4, "N": 15.3}}, "ground_state": {"method": "r²SCAN", "program": "our DFT code", "energy_above_hull_meV_per_atom": 29, "magnetic_order": "antiferromagnetic"}, "notes_on_the_results": {"notes": ["The remaining notes are on the crystal's structure and ground state.", "Calculated moments can open a gap as narrow as this crystal's in one that is really a metal, as r²SCAN's do in TaSe₂, though a real gap may also be wider."]}, "run_times": {"this_property": ["Our DFT code, r²SCAN single point with Bader charges (16 atoms, 200 k-points, spin-polarised): 41 s on 16 vCPUs (Intel Xeon)."]}}